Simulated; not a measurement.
{"formula": "MoFe6Al5", "space_group": "Immm", "property": "altermagnetism and spin splitting", "method": {"name": "r²SCAN", "program": "dft", "known_error": "Its classing of a given order agreed with a second analysis for all 137 antiferromagnets in our tests, so it is as sure as the calculated order and structure."}, "notes": ["These values belong to the calculated collinear order, which may well not be the real one, and another order would have others.", "In the calculated order, spins are parallel out to 2.91 Å, and opposed in half of the Fe1–Fe2 pairs at 3.00 Å and in half of the Fe2–Fe2 pairs at 3.04 Å. An element's sites are numbered as they come in the structure. The real crystal's pattern can be another.", "The remaining notes are on the crystal's structure and ground state.", "r²SCAN puts the magnetic metals Cr, Fe and Co too low in energy beside many of their compounds, so one that has been made can seem unstable, most of all where that element is among its competing phases.", "r²SCAN can give a metal moments that are too large, or that the real one lacks, and can choose the wrong order."], "caution": "The crystal's structure or ground state is in some doubt; see the notes after the results.", "structure": {"cell": {"a": 4.27, "b": 5.579, "c": 12.772}, "sites": [["Mo", "2a", 0, 0, 0], ["Fe", "4h", 0, 0.2392, 0.5], ["Fe", "8l", 0, 0.2586, 0.1655], ["Al", "2d", 0.5, 0, 0.5], ["Al", "4i", 0, 0, 0.3277], ["Al", "4j", 0.5, 0, 0.1644]], "relaxed_in": "r²SCAN", "starting_structure": "a calculated one from the Alexandria database"}, "values": {"is_altermagnet": false, "largest_spin_moment_within_a_sphere_μB": 2.26}, "ground_state": {"method": "r²SCAN", "program": "dft", "energy_above_hull_meV_per_atom": 116, "magnetic_order": "antiferromagnetic"}, "notes_on_the_results": {"notes": ["It isn't an altermagnet, since a translation takes one spin's atoms to the other's, which makes the two spins' bands the same at every k-point. None of the orders that were searched is one.", "The remaining notes are on the crystal's structure and ground state.", "Another structure of this formula, one from Alexandria in space group C2/m, lies 8 meV per atom below the crystal.", "In its magnetic order, a distortion strains the crystal by up to 2.1% and shifts atoms by up to 0.02 Å, which is averaged out in the structure that is given."]}}